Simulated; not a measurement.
{"step": "Si2H6* → SiH3SiH2* + H*", "covered_by": "PF3*, 2 in the cell, or 1.8 a nm²", "face": "CoSi₂(111)", "about": "Part of a network of reactions for the thermal atomic layer deposition of CoSi2 on itself. The slab was cut from the crystal at rev-vdW-DF2's lattice (a = 5.349 Å), and is 10.7 Å thick, with its lowest 50% of atoms held and Si outermost. In rev-vdW-DF2 it had the lowest surface energy of 18 endings of 9 low-index faces that aren't polar, each in its smallest cell, at chemical potentials midway between those of the film's equilibria with its two neighbouring solids. In rev-vdW-DF2's tests of this slab with Cl, CO and an adatom, a finer k-mesh than the energies' moved an energy of adsorption by up to 0.02 eV (1.6%), a wider cell (where the site was the same) by 0.01 eV (1.2%), and more held layers by 0.09 eV (7.5%), where the percentages are of those energies' mean size.", "method": "Plane-wave PAW DFT in our DFT code. rev-vdW-DF2 made the structures and vibrations, from starts that learned potentials proposed, and r²SCAN+rVV10, optB88-vdW and RPBE are single points on those structures. optB88-vdW is close kin to rev-vdW-DF2, so their agreement shows little. RPBE has no dispersion, so it binds large fragments too weakly, to the slab and to each other. A star marks what is adsorbed. Energies are electronic, with no zero-point energy unless they say so. PET-MAD ran with D3 dispersion. The slab is Co36Si72, with its lowest 54 atoms held, in a cell of 1.12 nm² by 30 Å, with a dipole correction. Its k-mesh is 2×2 shifted for structures and 3×3 shifted for energies, which are extrapolated from a Gaussian smearing of 0.2 eV. Each energy had a search for lower electronic states. rev-vdW-DF2's also tested for a magnet, and the other methods have spin only where it found one. In a bond or a structure the slab's atoms are marked (s) and the layer's (l), and z is from the slab's highest atom under the layer alone. Atoms count as bonded within 1.22 times the sum of their covalent radii plus 0.1 Å, and hollows of different stacking aren't told apart. Wavenumbers are with the slab held still, so by the reduced mass the stretch of a bond to one of its atoms is too low, by up to about half where that atom is much the lighter. The layer is held still too, so the stretch of a heavy atom's bond to one of its light atoms can be several times too low. The layer's copies are spectators, and whatever the equation names is added to them. Every structure has that same count, which stay whole on the slab but are arranged anew, and its energy is taken against the layer alone, as its own search arranged it, which needn't be the lowest way. What is added can squeeze the spectators into the rest of a small cell, which can cost more than on a wide face at this coverage. Only a metal atom that is added, bare or in a complex, may bond to spectators, and not if one of its ligands is their like. Any other bond to one counts as another species, and so as another step. Whether such a layer would form, or last at a process's temperature, isn't tested here. Each reactant and product is at its lowest found, in a cell of its own with the whole layer. But Si2H6* was sought by landing the free molecule, so a lower form may lie behind a barrier. A path may pass through such a form, and the values still count from the given one.", "the_layer_alone_in_rev-vdW-DF2": {"copies_by_their_bonds": {"P to 1 Co": 2}}, "search": "The learned potential PET-MAD began 18 scans and 40 guesses with the bonds half made, tried tops in 128 further arrangements of the spectators, and refined the lowest. Another search began from a low pose of Si2H6* that DFT had relaxed. DFT tried only the lowest few paths, and a lower one may exist. Moves between sites, of the spectators too, are taken to be faster than the step.", "known_errors": ["Against 15 barriers of small molecules on Ru, Rh, Ir and NiAl, derived from measurements (three are those of functionals that match molecular beams, one of them RPBE), the mean absolute error was 0.41 eV (46% of the mean size) in rev-vdW-DF2, 0.50 (55%) in r²SCAN+rVV10, 0.35 (39%) in optB88-vdW and 0.16 (18%) in RPBE. On average rev-vdW-DF2 put the 7 from the gas 0.56 eV (77%) too low, the 5 splittings on the surface 0.29 eV (31%) too low and the 3 recombinations 0.28 eV (22%) too high. In rev-vdW-DF2, 29 differences between them of over 0.2 eV (0.87 on average) were 58% off, and 86% had the right sign. So rev-vdW-DF2 missed our pass mark (0.2 eV and 25%, with differences under 50% off and 85% right in sign). RPBE met it. Trends between faces are barely tested. No measured case had a halogen, a precursor or a large ligand, or was on Mo or a silicide.", "That check is of clean faces. Among spectators only two values were checked, water's binding among O on Ru and CO's barrier to burning among O on Rh (with 0.44 of a layer, against the measured 0.5), and the mean absolute error was 0.18 eV (20% of the mean size) in rev-vdW-DF2, 0.33 (37%) in r²SCAN+rVV10, 0.18 (21%) in optB88-vdW and 0.27 (30%) in RPBE. These are too few for a pass.", "A lower arrangement may exist. A fragment that is no step's reactant has seldom had such a start.", "Of 161 random states and tops on covered faces, a search twice as long from another seed found one lower by over 0.1 eV for 29 (18%), by 1.12 eV at most, and only a higher one for 25. It found one for 1 of the 2 that had none.", "In 14 random cases with no spin in the narrower cells, VASP's r²SCAN+rVV10 gave the saddles' heights over their two ends within 0.008 eV of this program's on average (1.0% of their mean size), and 0.04 eV at worst."], "outcome": "On the lowest proposed path DFT found no saddle, and its start relaxed straight to the products. The top is no stationary point: DFT relaxed it with its reacting coordinates held where PET-MAD's path was highest, and with springs on any other bond within the adsorbate that was about to part. Its distances from the slab were held too, as a first relaxation slid away from that point or was otherwise unsound.", "top_above_the_reactants_eV": {"covered": {"r²SCAN+rVV10": 0.16, "optB88-vdW": 0.48, "RPBE": 0.51}}, "top_above_the_free_molecule_eV": {"covered": {"r²SCAN+rVV10": -0.24, "RPBE": 0.71, "signs": "differ, but only by RPBE's"}}, "top_above_the_products_eV": {"covered": {"r²SCAN+rVV10": 1.43, "optB88-vdW": 1.06, "RPBE": 1.17}}, "reaction_energy_eV": {"covered": {"rev-vdW-DF2": -0.83, "r²SCAN+rVV10": -1.27, "optB88-vdW": -0.59, "RPBE": -0.66, "range": "0.68 eV, 81% of their mean size (0.68 eV without RPBE)", "signs": "agree"}, "clean": {"rev-vdW-DF2": -1.43, "r²SCAN+rVV10": -2.02, "optB88-vdW": -1.06, "RPBE": -1.11}}, "rates": {"about": "By transition-state theory, at kT/h over the highest in free energy of the top and the two sides, with no tunnelling, diffusion or count of equivalent paths. Where two fragments meet, a constant is per site, and is to be multiplied by both coverages. The adsorbate's atoms vibrate harmonically on a rigid slab, with imaginary modes and those under 50 cm⁻¹ raised to that, which understates the entropy of what is loosely bound. They leave out the layer's own vibrations and the entropy of its arrangements.", "°C": [200, 300, 400], "forward": {"rev-vdW-DF2_zero_point_change_to_the_top_eV": -0.05, "rev-vdW-DF2_prefactor_over_the_top_at_300_°C_per_s": "7.7e+11", "log10_rate_constant_per_s": {"rev-vdW-DF2": [8.5, 9.1, 9.5], "r²SCAN+rVV10": [10.6, 10.9, 11.0], "optB88-vdW": [7.3, 8.1, 8.7], "RPBE": [6.9, 7.8, 8.4], "range": [3.7, 3.1, 2.6], "range_without_RPBE": [3.3, 2.8, 2.3]}}, "backward": {"rev-vdW-DF2_zero_point_change_to_the_top_eV": -0.01, "rev-vdW-DF2_prefactor_over_the_top_at_300_°C_per_s": "2.9e+13", "log10_rate_constant_per_s": {"rev-vdW-DF2": [0.8, 3.1, 4.7], "r²SCAN+rVV10": [-1.8, 1.0, 2.9], "optB88-vdW": [2.2, 4.2, 5.6], "RPBE": [1.0, 3.2, 4.8], "range": [4.0, 3.2, 2.7], "range_without_RPBE": [4.0, 3.2, 2.7]}}, "from_the_gas": {"about": "Of an ideal gas that is trapped at every collision, and then either leaves or takes this step, on 15 sites a nm². It assumes a free way to where the path begins, which may be a ready hole in the layer, so the real chance may be orders of magnitude lower.", "collisions_per_site_and_s_at_10_Pa": [10000.0, 9300.0, 8600.0], "log10_chance_per_collision_if_the_way_in_is_free": {"rev-vdW-DF2": [-2.4, -2.4, -2.4], "r²SCAN+rVV10": [-0.6, -0.9, -1.1], "optB88-vdW": [-2.5, -2.5, -2.4], "RPBE": [-10.6, -9.2, -8.1], "range": [10.0, 8.3, 7.0], "range_without_RPBE": [1.9, 1.6, 1.3]}}}, "in_rev-vdW-DF2": {"apart": {"Si2H6*": "it lies clear of the slab", "H*": "H to 1 Co and 1 Si", "SiH3SiH2*": "Si to 1 Co and 1 Si; H to 1 Si"}, "along_the_path": {"top": {"eV_against_the_top_on_the_structures_mesh": 0.0, "parting_Si5–H7_Å": 1.66, "bonded": "H to 1 Co"}, "after": {"eV_against_the_top_on_the_structures_mesh": -0.62, "parting_Si5–H7_Å": 2.08, "bonded": "Si to 1 Co and 2 Si; H to 1 Co and 1 Si"}}, "at_the_top": {"bonds_to_the_slab_Å": {"H7–Co(s)": [1.68]}, "own_bonds_Å": {"Si1–H2": 1.49, "Si1–H3": 1.49, "Si1–H4": 1.49, "Si1–Si5": 2.35, "Si5–H6": 1.49, "Si5–H7": 1.66, "Si5–H8": 1.49}, "bader_charge_e": 0.09, "bader_charges_e": {"Si1": 2.14, "H2": -0.63, "H3": -0.64, "H4": -0.63, "Si5": 1.62, "H6": -0.62, "H7": -0.53, "H8": -0.63}, "work_function_eV": {"the_layer_alone": 5.28, "with_it": 4.63}, "wavenumbers_cm-1": "84i 39 52 75 89 110 298 339 408 468 517 615 668 741 819 879 899 904 1465 2149 2153 2168 2188 2198", "to_the_nearest_spectators_Å": ["H4–F(l) 2.78", "Si1–F(l) 3.98"], "structure_Å": "Si1 0.00 0.00 3.53; H2 0.24 1.33 2.90; H3 -0.24 0.16 4.99; H4 1.14 -0.93 3.29; Si5 -1.97 -0.89 2.60; H6 -3.23 -0.31 3.14; H7 -2.02 -0.15 1.11; H8 -2.06 -2.37 2.52; Co(s) -1.99 -0.64 -0.49; F(l) 2.50 -3.25 2.61; F(l) 3.66 1.28 2.60"}}, "notes": ["On the clean face, the Si–H distance is already 2.05 Å in the minimum before the saddle, which is past what counts as a bond. ", "The two faces' tops are bound in unlike ways, so their difference includes a change of path.", "Where a top lies below the reactants or the products, the barrier is only the rise to the higher of those.", "In RPBE the reactant lies above the free molecule at this structure, so barriers and rates from that state mean little there."], "doubts": ["The barrier to getting through the layer from the gas has no estimate here, and may be what limits this step.", "Some of these results are doubtful; see the notes after them."], "notes_on_the_results": {"doubts": ["In rev-vdW-DF2 1 of 6 starts of SiH3SiH2* didn't stay as they were. The lowest of those became SiH2SiH2* + H*, 0.10 eV below the given state, which may be short-lived.", "SiH3SiH2* on the clean face is 0.34 eV higher in rev-vdW-DF2 in the lowest pose found with no bond past the usual limit.", "Another path has a saddle in rev-vdW-DF2, at +0.08 eV from this top."]}, "run_times": ["a search for a fragment's layers with the learned potential PET-MAD (144 atoms): 6,274 s on 16 vCPUs (AMD EPYC).", "anneals by molecular dynamics, and relaxations with a learned potential, and not DFT (116 atoms): 152 s on one shared H100.", "relaxations with a learned potential, and not DFT (116 atoms): 1 s on one shared H100.", "rev-vdW-DF2 relaxation of a slab in our DFT code, 3 runs (116 atoms): 50 to 92 s each on 16 vCPUs (AMD EPYC).", "rev-vdW-DF2 single point on a slab in our DFT code, with a search for lower electronic states, 4 runs (116 to 124 atoms): 32 to 415 s each on 16 vCPUs (AMD EPYC).", "a search for a fragment's poses with the learned potential PET-MAD (116 atoms): 354 s on 16 vCPUs (AMD EPYC).", "a search for a step's saddles with the learned potential PET-MAD, 3 runs (116 to 124 atoms): 3,237 to 3,762 s each on 16 vCPUs (AMD EPYC, Intel Xeon).", "a search for a fragment's poses among spectators with the learned potential PET-MAD (124 atoms): 309 s on 16 vCPUs (AMD EPYC).", "rev-vdW-DF2 search for a saddle and its ends in our DFT code, with the learned potential PET-MAD choosing the steps, 4 runs (124 atoms): 338 to 4,104 s each on 16 vCPUs (AMD EPYC, Intel Xeon).", "r²SCAN+rVV10 single point on a slab in our DFT code, with a search for lower electronic states, 2 runs (116 to 124 atoms): 285 to 388 s each on 16 vCPUs (AMD EPYC, Intel Xeon).", "optB88-vdW single point on a slab in our DFT code, with a search for lower electronic states, 2 runs (116 to 124 atoms): 61 to 111 s each on 16 vCPUs (AMD EPYC, Intel Xeon).", "RPBE single point on a slab in our DFT code, with a search for lower electronic states, 2 runs (116 to 124 atoms): 74 s each on 16 vCPUs (AMD EPYC, Intel Xeon).", "rev-vdW-DF2 relaxation of a held top in our DFT code, with the learned potential PET-MAD choosing the steps (124 atoms): 67 s on 16 vCPUs (AMD EPYC).", "rev-vdW-DF2 force constants of an adsorbate by finite differences in our DFT code, 2 runs (124 atoms): 415 to 456 s each on 16 vCPUs (AMD EPYC)."]}